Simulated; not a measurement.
{"formula": "Zr3Co2Pd", "space_group": "P4/mmm", "property": "altermagnetism and spin splitting", "method": {"name": "r²SCAN", "program": "dft", "known_error": "Its classing of a given order agreed with a second analysis for all 137 antiferromagnets in our tests, so it is as sure as the calculated order and structure."}, "notes": ["The remaining notes are on the crystal's structure and ground state.", "r²SCAN puts the magnetic metals Cr, Fe and Co too low in energy beside many of their compounds, so one that has been made can seem unstable, most of all where that element is among its competing phases.", "r²SCAN can give a metal moments that are too large, or that the real one lacks, and can choose the wrong order."], "structure": {"cell": {"a": 3.208, "c": 10.03}, "sites": [["Zr", "1a", 0, 0, 0], ["Zr", "2g", 0, 0, 0.321], ["Co", "2h", 0.5, 0.5, 0.1604], ["Pd", "1d", 0.5, 0.5, 0.5]], "relaxed_in": "r²SCAN", "starting_structure": "a calculated one from the Alexandria database"}, "values": {"is_altermagnet": false, "largest_spin_moment_within_a_sphere_μB": 1.57}, "ground_state": {"method": "r²SCAN", "program": "dft", "energy_above_hull_meV_per_atom": 32, "magnetic_order": "antiferromagnetic"}, "notes_on_the_results": {"notes": ["In the calculated order, spins are opposed in 1/5 of the Co–Co pairs at 3.21 Å and in half at 4.54 Å. The real crystal's pattern can be another.", "It isn't an altermagnet, since an inversion takes one spin's atoms to the other's, which makes the two spins' bands the same at every k-point. None of the orders that were searched is one."]}}